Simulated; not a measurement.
{"formula": "AsS2", "space_group": "P2_1", "property": "Seebeck coefficient against doping and temperature", "of": {"carriers": "holes"}, "method": {"name": "Boltzmann equation at a constant relaxation time, on HSE06's bands with spin–orbit coupling, as our own script fitted them to its levels and r²SCAN's", "program": "Our DFT code and BoltzTraP2 26.3.1", "known_error": "In our only tests with gaps over 1 eV in r²SCAN, on three oxides and TiCoSb, whose gaps reach 2.2 eV, it fell short of all 14 measured coefficients, typically by a third. Our checks add no k-points between the lines that a note describes, so a value can occasionally be off by several times what they show, above all where many bands cross near an edge, as in a supercell."}, "notes": ["Each mass is that of one parabolic band with as many holes and the same conductivity or Seebeck coefficient.", "The values without an axis are for grains of all orientations side by side. In so low a symmetry the axes are the conductivity's principal ones, which are found anew at each doping and temperature.", "While one sign of carrier conducts, the coefficient depends on how the relaxation time changes with energy, and not on its length. The second set of values has scattering in proportion to the density of states, which in doped crystals missed measurements by more, nearly always falling short, and sometimes had the wrong sign.", "The highest power factor is sought among the dopings of 10¹⁷ to 10²¹ per cm³ that give the coefficient the carriers' own sign, and leave the Fermi level within 0.5 eV of the gap.", "Doping only moves the Fermi level in the static crystal's bands, which is crude at 10²¹ per cm³. Phonon drag and polarons are left out, and whether the crystal can be so doped or so heated isn't calculated.", "The remaining notes are on the crystal's structure and ground state.", "The gap in r²SCAN+rVV10 is typically 20 to 30% too narrow, by our tests."], "caution": "The crystal's structure or ground state is in some doubt; see the notes after the results.", "values": {"net_doping_per_cm3": [1e+18, 1e+19, 1e+20, 1e+21], "seebeck_coefficient_microvolt_per_K": {"300 K": [519, 323, 143, 44], "600 K": [617, 420, 230, 82], "900 K": [677, 479, 284, 112]}, "seebeck_coefficient_with_scattering_by_density_of_states_microvolt_per_K": {"300 K": [474, 278, 96, 0], "600 K": [552, 354, 162, 11], "900 K": [606, 408, 212, 38]}, "seebeck_coefficient_by_axis_microvolt_per_K": {"best conducting": {"300 K": [515, 319, 140, 42], "600 K": [614, 417, 227, 73], "900 K": [669, 471, 276, 98]}, "second": {"300 K": [525, 328, 147, 46], "600 K": [625, 428, 238, 94], "900 K": [690, 492, 297, 128]}, "third": {"300 K": [533, 335, 145, 48], "600 K": [616, 418, 225, 101], "900 K": [686, 489, 296, 147]}}, "conductivity_over_relaxation_time_1e18_per_ohm_m_s": {"300 K": [0.029, 0.29, 2.7, 18], "600 K": [0.024, 0.24, 2.3, 16], "900 K": [0.018, 0.18, 1.8, 13]}, "conductivity_over_relaxation_time_by_axis_1e18_per_ohm_m_s": {"best conducting": {"300 K": [0.057, 0.57, 5.2, 35], "600 K": [0.046, 0.46, 4.3, 29], "900 K": [0.034, 0.34, 3.3, 23]}, "second": {"300 K": [0.022, 0.22, 2.1, 15], "600 K": [0.019, 0.19, 1.8, 13], "900 K": [0.015, 0.15, 1.4, 11]}, "third": {"300 K": [0.009, 0.09, 0.9, 4.5], "600 K": [0.0077, 0.077, 0.73, 4.6], "900 K": [0.006, 0.059, 0.57, 4.2]}}, "undoped_seebeck_coefficient_microvolt_per_K": {"900 K": -376}, "undoped_seebeck_coefficient_with_scattering_by_density_of_states_microvolt_per_K": {"900 K": -544}, "undoped_seebeck_coefficient_by_axis_microvolt_per_K": {"best conducting": {"900 K": -539}, "second": {"900 K": 194}, "third": {"900 K": -100}}, "undoped_conductivity_over_relaxation_time_1e18_per_ohm_m_s": {"900 K": 1.9e-05}, "undoped_conductivity_over_relaxation_time_by_axis_1e18_per_ohm_m_s": {"best conducting": {"900 K": 4.3e-05}, "second": {"900 K": 9.8e-06}, "third": {"900 K": 5.2e-06}}, "undoped_carriers_of_each_sign_per_cm3": {"900 K": 370000000000000.0}, "fermi_level_below_the_valence_band_top_eV": {"300 K": [-0.09, -0.03, 0.05, 0.22], "600 K": [-0.25, -0.13, 0.0, 0.19], "900 K": [-0.43, -0.26, -0.07, 0.16]}, "conductivity_mass_in_electron_masses": {"300 K": [0.96, 0.97, 1.0, 1.6], "600 K": [1.2, 1.2, 1.2, 1.8], "900 K": [1.5, 1.5, 1.6, 2.2]}, "seebeck_mass_in_electron_masses": {"300 K": [1.2, 1.2, 1.2, 1.5], "600 K": [1.3, 1.3, 1.3, 1.4], "900 K": [1.4, 1.4, 1.4, 1.4]}, "highest_power_factor_over_relaxation_time_1e10_W_per_m_K2_s": {"300 K": 5.6, "600 K": 14, "900 K": 19}, "doping_at_that_power_factor_per_cm3": {"300 K": 1e+20, "600 K": 3e+20, "900 K": 4e+20}, "seebeck_coefficient_at_that_power_factor_microvolt_per_K": {"300 K": 135, "600 K": 150, "900 K": 174}, "gap_of_these_bands_eV": 2.05}, "structure": {"cell": {"a": 7.154, "b": 10.007, "c": 7.922, "beta": 106.16}, "sites": [["As", "2a", 0.0355, 0, 0.3759], ["As", "2a", 0.1107, 0.5092, 0.1562], ["As", "2a", 0.2676, 0.2839, 0.9375], ["As", "2a", 0.4055, 0.2906, 0.4684], ["S", "2a", 0.0509, 0.2848, 0.6594], ["S", "2a", 0.0532, 0.2877, 0.1117], ["S", "2a", 0.237, 0.9742, 0.6592], ["S", "2a", 0.2693, 0.0007, 0.2194], ["S", "2a", 0.3186, 0.5054, 0.9783], ["S", "2a", 0.3191, 0.5065, 0.4359], ["S", "2a", 0.3616, 0.7885, 0.6858], ["S", "2a", 0.3957, 0.8154, 0.2457]], "relaxed_in": "r²SCAN+rVV10", "starting_structure": "a calculated one from the Materials Project"}, "ground_state": {"method": "r²SCAN+rVV10", "program": "our DFT code", "energy_above_hull_meV_per_atom": 18, "magnetic_order": "none"}, "notes_on_the_results": {"notes": ["The bands are r²SCAN's, corrected by a fit to HSE06's own levels at 36 k-points. Near the edges the fit misses a point that is left out of it by about 3 meV, on average.", "The bands have a gap of 2.05 eV, against a gap of 1.45 eV in r²SCAN with spin–orbit coupling.", "Within 0.3 eV of their top, the valence bands have maxima at Γ (one valley) and at a point near k = (0.38, 0, −0.54) (2 valleys, 0.24 eV lower). Here k is in the reciprocal axes of the conventional cell. Valleys with a barrier of under 15 meV between them count as one. Where two bands cross, the interpolation can make the crossing look like a valley.", "The sums count the calculated bands' states within 1.2 eV of the band edges, with BoltzTraP2's limit on the Fermi function's argument (fd._FD_XMAX) set to 60. For the second set, our script finds the mean squared velocity at each energy in bins of 0.005 meV, on up to eight randomly shifted k-meshes.", "BoltzTraP2 interpolated the bands from 1,018 k-points that symmetry leaves distinct, and misses further points near the edges by about 1 meV. The crystal's lattice planes lie up to 10.0 Å apart, so each k-point near a band edge was put on a line of 12 across the zone, at right angles to those planes. As a check, the sums were repeated with lines of half as many, and with a Fourier series that is smoother from one line to the next, each time with other random shifts. That changes the given tables of Seebeck coefficients and conductivities by 5% or less, with a coefficient's size taken as at least 86 μV/K and at most 500.", "The undoped values hang on the gap, and the coefficient above all on the assumption that electrons and holes have the same relaxation time. At 900 K they hold only for a perfect crystal, since a real one's defects can outnumber so few carriers. At 300 and 600 K so few carriers cross the gap that they aren't given.", "The remaining notes are on the crystal's structure and ground state.", "Only estimates put some other structures of this formula higher, so one may still be lower. They rest partly on a stored DFT result in ABINIT's r²SCAN, shifted by a fit to the scale of our DFT code's r²SCAN+rVV10, and partly on a structure that a learned potential relaxed, and DFT didn't."]}, "run_times": {"this_property": ["Our DFT code, r²SCAN single point (24 atoms, 20 k-points): 17 s on 4 vCPUs (AMD EPYC).", "Our DFT code, r²SCAN single point (24 atoms, 72 k-points): 19 s on 16 vCPUs (AMD EPYC).", "Our DFT code, r²SCAN single point with band energies (24 atoms, 20 k-points, bands at 69 k-points): 29 s on 16 vCPUs (AMD EPYC).", "Our DFT code, r²SCAN single point with band energies (24 atoms, 20 k-points, bands at 5 k-points): 25 s on 4 vCPUs (AMD EPYC).", "Our DFT code, r²SCAN+SOC single point with band energies, 18 runs (24 atoms, 20 k-points): from 31 s (bands at 6 k-points) to 15 min (bands at 68 k-points) on 16 vCPUs, summing to 73 min.", "Gaussian-process model of a hybrid's correction to the bands, 3 runs: 4 to 6 s each on 4 vCPUs (Intel Xeon), summing to 15 s.", "Our DFT code, HSE06+SOC single point with band energies, 4 runs (24 atoms, 8 k-points, light settings): from 4.0 min (bands at 6 k-points) to 6.5 min (bands at 9 k-points) on 32 vCPUs (AMD EPYC), summing to 21 min.", "BoltzTraP2, band interpolation and Boltzmann transport, 3 runs (24 atoms, 32 bands): from 17 s (912 irreducible k-points) to 22 s (1,018 irreducible k-points) on 4 vCPUs (AMD EPYC), summing to 58 s.", "BoltzTraP2, band interpolation and search for valleys (24 atoms, 32 bands, 343 irreducible k-points): 3 s on 4 vCPUs (AMD EPYC).", "Together these used 31 vCPU-hours."]}}